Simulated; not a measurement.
{"material": "Hf₂Si on 3C-SiC(110)", "family": "contacts to silicon carbide", "design": {"semiconductor": "3C-SiC", "face": "(110)", "contact": "Hf2Si"}, "name": "Hf₂Si on 3C-SiC(110)", "semiconductor": "3C-SiC", "semiconductor_face": "(110)", "contact": "Hf2Si", "contact_structure": "CuAl₂ type", "contact_space_group": "I4/mcm", "spin": "none, so any magnetic order is left out", "terminating_element": null, "segregated_element": null, "method": "Periodic cells of alternating semiconductor and contact, each with two interfaces and its own orientation of the contact, which takes the strain. The learned potential PET-MAD chose each cell's endings and arrangement. Our DFT code then relaxed all but the semiconductor's middle in r²SCAN (PAW, 480 eV). A barrier joins r²SCAN's Fermi level to the bulk's HSE06 band edges through the electrostatic potential in that middle, with spin–orbit coupling in the valence edge. It and the interface energy are means of the cell's two interfaces. The interface energy is against the bulk semiconductor and the strained contact, whose strain energy is the learned potential's, at the chemical potentials given, which are in the middle of any range that is left free, and against the pure element for any added atoms. That with no reservoir has each cell at the potentials that favour it least, of those that the two crystals allow. A relaxation has settled once its forces are under 0.12 eV/Å and the next step promises under 0.03 eV, or once they are under 0.35 eV/Å and two steps have gained under 0.03 eV.", "check_against_measurements": {"summary": "This method failed its comparison with measurements on such contacts. Against 8 published barriers of cleanly laid or reacted contacts on bare 6H-SiC, it was 0.39 eV off (root mean square), and 0.18 eV too high on average. Seven more, on oxygen-covered 3C-SiC, were 0.71 eV too low. Over all 15, the difference between two contacts was 0.51 eV off, which is worse than the 0.41 eV of predicting none, and had the right sign in only 12 of 23 pairs that differ by 0.2 eV or more. Most compounds, and interface energies, are unchecked. The calculated gaps are 0.11 to 0.14 eV under the measured ones in Hara's thesis (Kyoto University). So these values are this method's, and aren't known to be a real contact's.", "properties": {}}, "notes": ["every interface is clean and at 0 K; the search lets the outer 3 to 4 Å of each crystal mix, which for a reactive metal can take up most or all of the contact, as that may be only 11 Å thick", "the search is short and can miss the lowest arrangement, and the barriers have no image lowering or band bending", "the k-mesh is shifted to leave out the zone's centre, so states at a band's very edge aren't sampled; a negative barrier means that the Fermi level lies in the band, and its size is rough", "VASP supplied the band edges' small steps from the k-mesh to the true extrema, and the spin–orbit shift"], "electron_barrier_eV": 0.44, "hole_barrier_eV": 1.79, "hse06_band_gap_eV": 2.22, "interface_energy_J_per_m2": 2.2, "interface_energy_with_no_reservoir_J_per_m2": 2.2, "values_are": "means over the cells", "cells_without_a_result": 0, "barrier_standard_error_eV": 0.19, "barrier_standard_error_is": "from the 0.27 eV by which such a contact's cells usually scatter", "chemical_potentials_against_the_elements_eV": {"Si": -0.36, "C": -0.36, "Hf": -1.01}, "cells": [{"contact_face": "(101)", "contact_strains_percent": [4.3, -6.1], "area_angstrom2": 26.8, "formula": "C31Hf14Si38", "electron_barrier_eV": 0.48, "hole_barrier_eV": 1.75, "interface_energy_J_per_m2": 1.99, "rough_electron_barriers_at_the_semiconductors_upper_and_lower_faces_from_the_field_in_its_middle_eV": [0.76, 0.19], "k_mesh": [6, 6, 1], "largest_force_eV_per_angstrom": 0.067, "relaxation_settled": true, "thickest_mixed_layer_angstrom": 0.0, "contact_atoms": 21, "contact_atoms_over_3.6_angstrom_from_the_semiconductors": 13, "structure_from_the_learned_potential": {"lattice_angstrom": [[3.079, 4.354, 0.0], [-3.079, 4.354, 0.0], [-0.327, 2.969, 38.592]], "species": ["Hf", "Si", "Hf", "Si", "Hf", "Hf", "Si", "C", "C", "Si", "Si", "Si", "C", "Si", "C", "C", "C", "Si", "Si", "Si", "C", "Si", "C", "Si", "C", "Si", "C", "Si", "C", "Si", "C", "Si", "C", "Si", "C", "Si", "C", "Si", "C", "Si", "C", "Si", "C", "Si", "C", "Si", "C", "Si", "C", "Si", "C", "Si", "C", "C", "Si", "C", "Si", "C", "Si", "Si", "C", "C", "Si", "C", "Si", "Si", "C", "C", "Hf", "Si", "Hf", "Hf", "Si", "Hf", "Hf", "Si", "Hf", "Hf", "Si", "Hf", "Hf", "Si", "Hf"], "cartesian_positions_angstrom": [[0.619, 3.101, -14.949], [2.788, 4.787, -14.484], [0.578, 6.47, -14.209], [-0.29, 2.136, -12.677], [-1.366, 4.768, -12.336], [1.696, 3.903, -12.119], [0.761, 6.529, -11.485], [-1.503, 5.448, -10.036], [1.474, 5.462, -9.999], [0.04, 0.089, -9.956], [-0.029, 4.337, -9.943], [-1.523, 6.526, -8.522], [-0.001, 7.633, -8.467], [-1.55, 2.179, -8.452], [-0.001, 3.225, -8.456], [-1.532, 5.445, -6.953], [1.533, 5.44, -6.929], [-0.002, 4.347, -6.922], [0.002, 0.009, -6.92], [-1.537, 6.529, -5.396], [0.001, 7.622, -5.39], [-1.541, 2.178, -5.383], [-0.001, 3.262, -5.389], [-3.079, 4.354, -3.848], [-1.539, 5.442, -3.848], [0.0, 4.354, -3.848], [1.539, 5.442, -3.848], [-1.539, 6.531, -2.309], [0.0, 7.619, -2.309], [-1.539, 2.177, -2.309], [0.0, 3.265, -2.309], [-3.079, 4.354, -0.77], [-1.539, 5.442, -0.77], [0.0, 4.354, -0.77], [1.539, 5.442, -0.77], [-1.539, 6.531, 0.77], [0.0, 7.619, 0.77], [-1.539, 2.177, 0.77], [0.0, 3.265, 0.77], [-3.079, 4.354, 2.309], [-1.539, 5.442, 2.309], [0.0, 4.354, 2.309], [1.539, 5.442, 2.309], [-1.539, 6.531, 3.848], [0.0, 7.619, 3.848], [-1.539, 2.177, 3.848], [0.0, 3.265, 3.848], [-3.077, 4.353, 5.393], [-1.54, 5.443, 5.382], [-0.001, 4.354, 5.389], [1.539, 5.442, 5.394], [1.539, 2.179, 6.919], [-0.002, 3.264, 6.93], [0.002, 7.617, 6.935], [-1.539, 2.171, 6.945], [-1.541, 5.447, 8.445], [-0.007, 4.356, 8.467], [1.539, 5.435, 8.492], [0.006, -0.004, 8.483], [1.539, 2.189, 9.98], [-0.01, 3.248, 10.012], [0.007, 7.601, 10.029], [1.537, 6.504, 10.069], [-1.562, 5.453, 11.438], [-0.028, 4.431, 11.473], [-3.055, 4.356, 11.568], [1.55, 5.403, 11.579], [0.115, 7.945, 13.294], [-1.57, 6.421, 13.403], [-0.657, 3.673, 13.748], [1.454, 5.446, 13.847], [0.325, 8.087, 15.492], [-0.622, 5.439, 15.788], [0.28, 2.785, 16.142], [1.491, 5.375, 17.496], [-0.642, 7.097, 17.862], [-1.57, 4.472, 18.226], [0.286, 2.686, 19.557], [2.424, 4.419, 19.925], [0.284, 6.143, 20.294], [-1.577, 4.349, 21.645], [-0.628, 1.712, 21.971], [1.477, 3.465, 22.337]]}, "structure_relaxed_in_r2scan": {"lattice_angstrom": [[3.079, 4.354, 0.0], [-3.079, 4.354, 0.0], [-0.317, 3.017, 38.548]], "species": ["Hf", "Si", "Hf", "Si", "Hf", "Hf", "Si", "C", "C", "Si", "Si", "Si", "C", "Si", "C", "C", "C", "Si", "Si", "Si", "C", "Si", "C", "Si", "C", "Si", "C", "Si", "C", "Si", "C", "Si", "C", "Si", "C", "Si", "C", "Si", "C", "Si", "C", "Si", "C", "Si", "C", "Si", "C", "Si", "C", "Si", "C", "Si", "C", "C", "Si", "C", "Si", "C", "Si", "Si", "C", "C", "Si", "C", "Si", "Si", "C", "C", "Hf", "Si", "Hf", "Hf", "Si", "Hf", "Hf", "Si", "Hf", "Hf", "Si", "Hf", "Hf", "Si", "Hf"], "cartesian_positions_angstrom": [[0.611, 3.07, -14.942], [2.783, 4.742, -14.475], [0.581, 6.403, -14.187], [-0.268, 2.059, -12.662], [-1.361, 4.661, -12.351], [1.698, 3.855, -12.078], [0.763, 6.478, -11.509], [-1.499, 5.477, -10.034], [1.467, 5.459, -10.008], [0.04, 0.109, -9.969], [-0.036, 4.34, -9.942], [-1.523, 6.543, -8.515], [0.004, 7.652, -8.47], [-1.552, 2.184, -8.455], [-0.008, 3.231, -8.448], [-1.531, 5.457, -6.947], [1.531, 5.441, -6.929], [-0.007, 4.352, -6.922], [0.006, 0.018, -6.922], [-1.537, 6.533, -5.394], [0.001, 7.625, -5.39], [-1.542, 2.178, -5.385], [-0.001, 3.264, -5.388], [-3.079, 4.354, -3.848], [-1.539, 5.442, -3.848], [0.0, 4.354, -3.848], [1.539, 5.442, -3.848], [-1.539, 6.531, -2.309], [0.0, 7.619, -2.309], [-1.539, 2.177, -2.309], [0.0, 3.265, -2.309], [-3.079, 4.354, -0.77], [-1.539, 5.442, -0.77], [0.0, 4.354, -0.77], [1.539, 5.442, -0.77], [-1.539, 6.531, 0.77], [0.0, 7.619, 0.77], [-1.539, 2.177, 0.77], [0.0, 3.265, 0.77], [-3.079, 4.354, 2.309], [-1.539, 5.442, 2.309], [0.0, 4.354, 2.309], [1.539, 5.442, 2.309], [-1.539, 6.531, 3.848], [0.0, 7.619, 3.848], [-1.539, 2.177, 3.848], [0.0, 3.265, 3.848], [-3.078, 4.353, 5.394], [-1.541, 5.443, 5.381], [-0.002, 4.355, 5.392], [1.539, 5.441, 5.391], [1.536, 2.178, 6.92], [-0.005, 3.265, 6.93], [-0.0, 7.617, 6.932], [-1.541, 2.171, 6.942], [-1.546, 5.449, 8.445], [-0.011, 4.361, 8.47], [1.539, 5.434, 8.487], [0.004, -0.005, 8.48], [1.528, 2.196, 9.977], [-0.018, 3.256, 10.017], [0.004, 7.596, 10.021], [1.536, 6.504, 10.059], [-1.573, 5.46, 11.438], [-0.038, 4.442, 11.483], [-3.058, 4.353, 11.548], [1.547, 5.402, 11.575], [0.122, 7.913, 13.286], [-1.543, 6.407, 13.413], [-0.622, 3.661, 13.766], [1.458, 5.477, 13.851], [0.308, 8.109, 15.472], [-0.621, 5.422, 15.784], [0.293, 2.746, 16.165], [1.491, 5.376, 17.486], [-0.638, 7.096, 17.858], [-1.574, 4.468, 18.235], [0.295, 2.702, 19.542], [2.42, 4.421, 19.92], [0.296, 6.136, 20.29], [-1.574, 4.362, 21.605], [-0.612, 1.715, 21.956], [1.487, 3.464, 22.342]]}}, {"contact_face": "(101)", "contact_strains_percent": [2.9, -4.9], "area_angstrom2": 53.6, "formula": "C55Hf30Si70", "electron_barrier_eV": 0.4, "hole_barrier_eV": 1.82, "interface_energy_J_per_m2": 2.41, "rough_electron_barriers_at_the_semiconductors_upper_and_lower_faces_from_the_field_in_its_middle_eV": [0.19, 0.61], "k_mesh": [6, 4, 1], "largest_force_eV_per_angstrom": 0.105, "relaxation_settled": true, "thickest_mixed_layer_angstrom": 0.2, "contact_atoms": 44, "contact_atoms_over_3.6_angstrom_from_the_semiconductors": 29, "structure_from_the_learned_potential": {"lattice_angstrom": [[3.079, 4.354, 0.0], [-9.236, 4.354, 0.0], [-2.985, 1.991, 36.797]], "species": ["Hf", "Si", "Si", "Hf", "Hf", "Hf", "Si", "Hf", "Hf", "C", "C", "Si", "Si", "C", "Si", "C", "C", "Si", "C", "Si", "C", "Si", "C", "Si", "C", "Si", "Si", "C", "C", "Si", "Si", "C", "Si", "C", "Si", "C", "Si", "C", "Si", "C", "Si", "C", "Si", "C", "Si", "C", "Si", "C", "Si", "C", "Si", "C", "Si", "C", "Si", "C", "Si", "C", "Si", "C", "Si", "C", "Si", "C", "Si", "C", "Si", "C", "Si", "C", "Si", "C", "Si", "C", "Si", "C", "Si", "C", "Si", "C", "Si", "C", "Si", "C", "Si", "C", "Si", "C", "Si", "C", "Si", "C", "Si", "C", "Si", "Si", "Si", "C", "Si", "C", "C", "C", "Si", "C", "C", "C", "C", "Si", "Si", "Si", "Si", "C", "Si", "Si", "Si", "C", "C", "C", "Si", "Hf", "Hf", "Si", "Hf", "Hf", "Si", "Hf", "Hf", "Si", "Si", "Hf", "Hf", "Hf", "Hf", "Si", "Si", "Hf", "Hf", "Hf", "Hf", "Si", "Si", "Hf", "Hf", "Hf", "Hf", "Si", "Si", "Hf", "Hf", "Hf", "Hf", "Si", "Si", "Hf", "Hf"], "cartesian_positions_angstrom": [[-7.937, 4.068, -12.973], [-6.991, 6.728, -12.664], [-2.321, 4.433, -12.439], [-3.378, 1.905, -12.137], [-4.968, 5.113, -12.049], [-0.393, 2.442, -11.907], [-7.436, 5.409, -10.669], [-3.051, 7.155, -10.611], [2.624, 3.878, -10.476], [-1.667, 1.337, -10.249], [-4.48, 5.593, -10.017], [-0.039, 4.478, -10.011], [-3.055, 4.398, -10.003], [-1.528, 5.568, -9.987], [-1.542, 2.205, -8.573], [0.007, 3.291, -8.486], [-3.059, 3.308, -8.459], [1.542, 2.174, -8.428], [-6.169, 3.216, -8.426], [-4.647, 6.516, -8.416], [-6.174, 7.582, -8.426], [-4.588, 2.218, -8.381], [-1.536, 1.112, -6.991], [-6.161, 4.322, -6.96], [-7.712, 5.409, -6.942], [-0.023, -0.012, -6.955], [0.014, 4.366, -6.925], [-1.519, 5.441, -6.894], [-4.628, 5.413, -6.903], [-3.066, 4.375, -6.907], [-4.625, 6.529, -5.382], [-6.165, 3.265, -5.384], [-1.54, 6.541, -5.37], [-3.071, 3.265, -5.388], [-7.693, 6.525, -5.392], [-6.165, 7.624, -5.39], [-1.534, 2.177, -5.409], [0.009, 3.263, -5.398], [-6.157, 4.354, -3.848], [-4.618, 5.442, -3.848], [-3.079, 4.354, -3.848], [-1.539, 5.442, -3.848], [-9.236, 4.354, -3.848], [-7.696, 5.442, -3.848], [0.0, 4.354, -3.848], [-1.539, 1.088, -3.848], [-4.618, 6.531, -2.309], [-6.157, 3.265, -2.309], [-4.618, 2.177, -2.309], [-3.079, 3.265, -2.309], [-7.696, 6.531, -2.309], [-6.157, 7.619, -2.309], [-1.539, 2.177, -2.309], [0.0, 3.265, -2.309], [-6.157, 4.354, -0.77], [-4.618, 5.442, -0.77], [-3.079, 4.354, -0.77], [-1.539, 5.442, -0.77], [-6.157, 8.708, -0.77], [-7.696, 5.442, -0.77], [0.0, 4.354, -0.77], [-1.539, 1.088, -0.77], [-4.618, 6.531, 0.77], [-6.157, 3.265, 0.77], [-4.618, 2.177, 0.77], [-3.079, 3.265, 0.77], [-7.696, 6.531, 0.77], [-6.157, 7.619, 0.77], [-1.539, 2.177, 0.77], [0.0, 3.265, 0.77], [-6.157, 4.354, 2.309], [-4.618, 5.442, 2.309], [-3.079, 4.354, 2.309], [-1.539, 5.442, 2.309], [-9.236, 4.354, 2.309], [-7.696, 5.442, 2.309], [0.0, 4.354, 2.309], [-1.539, 1.088, 2.309], [-4.618, 6.531, 3.848], [-6.157, 3.265, 3.848], [-4.618, 2.177, 3.848], [-3.079, 3.265, 3.848], [-7.696, 6.531, 3.848], [-6.157, 7.619, 3.848], [-1.539, 2.177, 3.848], [0.0, 3.265, 3.848], [-6.159, 4.346, 5.394], [-4.618, 5.431, 5.386], [-3.08, 4.349, 5.398], [-1.541, 5.44, 5.398], [-9.234, 4.354, 5.374], [-7.697, 5.441, 5.391], [0.002, 4.357, 5.394], [-1.537, 1.09, 5.38], [-1.533, 2.189, 6.902], [-4.615, 6.516, 6.912], [1.54, 2.183, 6.92], [-6.151, 7.608, 6.905], [-4.626, 2.166, 6.941], [-6.163, 3.252, 6.945], [0.004, 3.28, 6.954], [-3.081, 3.255, 6.961], [0.009, 0.005, 8.406], [-1.526, 1.092, 8.419], [-4.621, 5.391, 8.446], [-7.692, 5.426, 8.456], [-1.556, 5.43, 8.496], [-6.174, 4.322, 8.503], [0.006, 4.367, 8.52], [-3.078, 4.315, 8.527], [-1.464, 2.211, 9.91], [-6.163, 7.641, 9.931], [-4.609, 6.449, 9.96], [-7.694, 6.513, 9.98], [-1.624, 6.541, 10.036], [0.042, 3.304, 10.067], [-6.18, 3.303, 10.071], [-3.078, 3.245, 10.15], [2.297, 4.367, 11.316], [-0.002, 5.514, 11.824], [-7.657, 3.625, 11.942], [-2.237, 3.969, 11.968], [-4.778, 4.384, 12.101], [-0.05, 2.378, 12.339], [-6.728, 6.182, 12.353], [-2.527, 6.198, 13.751], [2.11, 4.058, 13.902], [-5.137, 6.541, 14.203], [-0.559, 4.375, 14.218], [-2.68, 2.656, 14.465], [-7.274, 4.85, 14.654], [-0.007, 2.194, 15.889], [-4.591, 4.34, 15.865], [0.95, 4.828, 16.229], [-3.637, 6.972, 16.209], [-1.686, 5.149, 16.62], [-6.287, 7.321, 16.649], [-7.235, 4.859, 17.876], [-2.621, 2.691, 17.868], [-0.635, 0.851, 18.288], [-5.256, 3.036, 18.275], [0.316, 3.49, 18.645], [-4.302, 5.668, 18.634], [-6.232, 7.337, 19.976], [-1.637, 5.199, 19.947], [0.873, 1.258, 20.308], [-3.761, 3.475, 20.296], [-1.771, 1.641, 20.688], [-6.396, 3.811, 20.72], [-4.251, 5.676, 21.973], [0.381, 3.497, 21.865], [-6.846, 6.011, 22.446], [-2.288, 3.898, 22.329], [-8.929, 4.276, 22.78], [-4.45, 2.235, 22.7]]}, "structure_relaxed_in_r2scan": {"lattice_angstrom": [[3.079, 4.354, 0.0], [-9.236, 4.354, 0.0], [-2.971, 1.984, 36.775]], "species": ["Hf", "Si", "Si", "Hf", "Hf", "Hf", "Si", "Hf", "Hf", "C", "C", "Si", "Si", "C", "Si", "C", "C", "Si", "C", "Si", "C", "Si", "C", "Si", "C", "Si", "Si", "C", "C", "Si", "Si", "C", "Si", "C", "Si", "C", "Si", "C", "Si", "C", "Si", "C", "Si", "C", "Si", "C", "Si", "C", "Si", "C", "Si", "C", "Si", "C", "Si", "C", "Si", "C", "Si", "C", "Si", "C", "Si", "C", "Si", "C", "Si", "C", "Si", "C", "Si", "C", "Si", "C", "Si", "C", "Si", "C", "Si", "C", "Si", "C", "Si", "C", "Si", "C", "Si", "C", "Si", "C", "Si", "C", "Si", "C", "Si", "Si", "Si", "C", "Si", "C", "C", "C", "Si", "C", "C", "C", "C", "Si", "Si", "Si", "Si", "C", "Si", "Si", "Si", "C", "C", "C", "Si", "Hf", "Hf", "Si", "Hf", "Hf", "Si", "Hf", "Hf", "Si", "Si", "Hf", "Hf", "Hf", "Hf", "Si", "Si", "Hf", "Hf", "Hf", "Hf", "Si", "Si", "Hf", "Hf", "Hf", "Hf", "Si", "Si", "Hf", "Hf", "Hf", "Hf", "Si", "Si", "Hf", "Hf"], "cartesian_positions_angstrom": [[-7.938, 4.063, -12.953], [-6.975, 6.723, -12.647], [-2.29, 4.484, -12.477], [-3.391, 1.979, -12.156], [-4.975, 5.115, -12.039], [-0.415, 2.429, -11.9], [-7.449, 5.405, -10.669], [-3.035, 7.127, -10.61], [2.567, 3.885, -10.485], [-1.671, 1.355, -10.239], [-4.48, 5.559, -10.01], [-0.058, 4.446, -10.041], [-3.064, 4.365, -10.01], [-1.532, 5.556, -9.969], [-1.539, 2.214, -8.562], [0.015, 3.298, -8.48], [-3.065, 3.301, -8.451], [1.54, 2.182, -8.438], [-6.172, 3.217, -8.421], [-4.646, 6.514, -8.411], [-6.159, 7.585, -8.427], [-4.593, 2.216, -8.379], [-1.533, 1.11, -6.983], [-6.164, 4.327, -6.957], [-7.707, 5.416, -6.94], [-0.014, -0.007, -6.954], [0.017, 4.365, -6.927], [-1.519, 5.441, -6.89], [-4.629, 5.413, -6.899], [-3.071, 4.375, -6.91], [-4.624, 6.53, -5.385], [-6.164, 3.265, -5.381], [-1.54, 6.541, -5.372], [-3.072, 3.266, -5.385], [-7.692, 6.529, -5.394], [-6.162, 7.625, -5.388], [-1.534, 2.178, -5.41], [0.009, 3.266, -5.391], [-6.157, 4.354, -3.848], [-4.618, 5.442, -3.848], [-3.079, 4.354, -3.848], [-1.539, 5.442, -3.848], [-9.236, 4.354, -3.848], [-7.696, 5.442, -3.848], [0.0, 4.354, -3.848], [-1.539, 1.088, -3.848], [-4.618, 6.531, -2.309], [-6.157, 3.265, -2.309], [-4.618, 2.177, -2.309], [-3.079, 3.265, -2.309], [-7.696, 6.531, -2.309], [-6.157, 7.619, -2.309], [-1.539, 2.177, -2.309], [0.0, 3.265, -2.309], [-6.157, 4.354, -0.77], [-4.618, 5.442, -0.77], [-3.079, 4.354, -0.77], [-1.539, 5.442, -0.77], [-6.157, 8.708, -0.77], [-7.696, 5.442, -0.77], [0.0, 4.354, -0.77], [-1.539, 1.088, -0.77], [-4.618, 6.531, 0.77], [-6.157, 3.265, 0.77], [-4.618, 2.177, 0.77], [-3.079, 3.265, 0.77], [-7.696, 6.531, 0.77], [-6.157, 7.619, 0.77], [-1.539, 2.177, 0.77], [0.0, 3.265, 0.77], [-6.157, 4.354, 2.309], [-4.618, 5.442, 2.309], [-3.079, 4.354, 2.309], [-1.539, 5.442, 2.309], [-9.236, 4.354, 2.309], [-7.696, 5.442, 2.309], [0.0, 4.354, 2.309], [-1.539, 1.088, 2.309], [-4.618, 6.531, 3.848], [-6.157, 3.265, 3.848], [-4.618, 2.177, 3.848], [-3.079, 3.265, 3.848], [-7.696, 6.531, 3.848], [-6.157, 7.619, 3.848], [-1.539, 2.177, 3.848], [0.0, 3.265, 3.848], [-6.16, 4.348, 5.394], [-4.62, 5.435, 5.385], [-3.082, 4.35, 5.4], [-1.542, 5.441, 5.397], [-9.235, 4.354, 5.377], [-7.698, 5.442, 5.39], [0.002, 4.359, 5.394], [-1.537, 1.093, 5.381], [-1.534, 2.194, 6.906], [-4.617, 6.518, 6.918], [1.537, 2.186, 6.924], [-6.155, 7.612, 6.905], [-4.63, 2.167, 6.946], [-6.165, 3.254, 6.938], [0.004, 3.285, 6.947], [-3.084, 3.257, 6.958], [0.003, 0.01, 8.414], [-1.524, 1.108, 8.423], [-4.626, 5.396, 8.444], [-7.698, 5.424, 8.455], [-1.558, 5.434, 8.503], [-6.176, 4.322, 8.501], [0.01, 4.379, 8.515], [-3.082, 4.318, 8.53], [-1.463, 2.244, 9.918], [-6.175, 7.635, 9.926], [-4.622, 6.422, 9.989], [-7.697, 6.514, 9.974], [-1.636, 6.553, 10.05], [0.057, 3.315, 10.046], [-6.187, 3.3, 10.061], [-3.082, 3.244, 10.15], [2.304, 4.32, 11.338], [0.033, 5.54, 11.808], [-7.605, 3.661, 11.936], [-2.193, 3.96, 12.047], [-4.739, 4.418, 12.139], [-0.051, 2.341, 12.346], [-6.699, 6.21, 12.382], [-2.524, 6.244, 13.722], [2.1, 4.077, 13.915], [-5.132, 6.567, 14.213], [-0.579, 4.36, 14.197], [-2.697, 2.611, 14.497], [-7.271, 4.858, 14.65], [-0.044, 2.177, 15.87], [-4.612, 4.348, 15.848], [0.931, 4.802, 16.257], [-3.65, 6.974, 16.207], [-1.689, 5.167, 16.59], [-6.296, 7.322, 16.639], [-7.236, 4.856, 17.882], [-2.624, 2.687, 17.856], [-0.635, 0.857, 18.283], [-5.25, 3.039, 18.264], [0.322, 3.484, 18.656], [-4.292, 5.663, 18.612], [-6.228, 7.322, 19.956], [-1.65, 5.193, 19.939], [0.868, 1.246, 20.289], [-3.76, 3.456, 20.281], [-1.762, 1.632, 20.685], [-6.385, 3.8, 20.693], [-4.241, 5.648, 21.952], [0.391, 3.486, 21.856], [-6.832, 6.015, 22.427], [-2.278, 3.877, 22.323], [-8.924, 4.297, 22.749], [-4.451, 2.223, 22.686]]}}], "run_times": ["structure search with the learned potential PET-MAD, 2 runs (83 to 155 atoms): 511 to 1,033 s each on 16 vCPUs (AMD EPYC).", "r²SCAN relaxation in our DFT code, 2 runs (83 to 155 atoms): 87 to 170 s each on 16 vCPUs (AMD EPYC, Intel Xeon).", "r²SCAN single point in our DFT code (83 atoms): 184 s on 16 vCPUs (AMD EPYC).", "r²SCAN single point in our DFT code (155 atoms): 237 s on 16 vCPUs (Intel Xeon)."]}